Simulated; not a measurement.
{"material": "amorphous In₂O₃", "defect": "Al in place of In", "method": "These results are calculated by density functional theory, in the hybrid HSE06 unless a key names another functional. The film is modelled by 6 periodic cells, with no surface, which were chosen from 8 for a low energy and a wide gap. First the learned potential PET-MAD-S 1.6 quenched them from the melt at about 60 K/ps, with springs to keep hot anions from pairing. r²SCAN then aged each by keeping whichever of over 100 local disturbances lowered it, and r²SCAN+rVV10 relaxed it to zero stress. Plain r²SCAN then relaxed its atoms once more. Each site is a random In atom of a cell. The film only relaxes about the defect, and isn't melted or annealed with it, so an impurity that was there during growth may be bonded otherwise. Our plane-wave PAW DFT code relaxed each charge at fixed volume and spin, first in r²SCAN (500 eV) from distorted starts and from the neighbouring charges' structures, and then in HSE06 (450 eV) from the best of those, at the k-point (¼, ¼, ¼), with Γ too for the band edges. Spin–orbit coupling and zero-point motion are left out. Charged cells have Kumagai and Oba's correction, and vertical levels that of Gake et al., both in our own code, with the film's dielectric constants from perturbation theory in r²SCAN, at Γ in one to three of its cells.", "known_error": "In our tests, mostly on vacancies, H and main-group guests in oxides and nitrides, a site's thermodynamic level in HSE06 moved by 0.05 eV in VASP at the same structures (root mean square), by 0.2 in a cell four times as large, and by 0.2 with 60% more starts, which moved a mean of six sites by 0.1. Most hardly moved, and a few by 1 eV or more. Those starts moved HSE06's vertical levels by 0.4 eV, and formation energies in both HSE06 and r²SCAN by 0.2, apart from two sites in Si₃N₄. Where we compared them, HSE06's gaps of such cells lay from about 1.5 eV under measured ones (SiO₂ and AlN) to about 1 over (Nb₂O₅), so whether a level near an edge is in a real film's gap isn't settled.", "check_against_measurements": "In HSE06, eleven vertical levels in amorphous oxides were 0.9 eV from measured absorption, photoemission and detrapping energies (root mean square), which misses our bar of 0.6, though an absorption also has the attraction that these leave out. The error in a change was 1.2 eV, against 2.1 for predicting none. HSE06's thermodynamic levels in two silicate glasses failed against redox potentials in melts: under 80% of pairs were in order, and changes were worse than predicting none. A melt compensates each charge and these cells don't, and the errors follow the defect's charge, by about 1 eV for each unit.", "definitions": "A level is the Fermi level at which two relaxed charges are equal in energy, whatever barrier lies between them. A vertical level keeps the atoms of its first charge, and has no attraction between electron and hole. Each method's edges are its own highest filled and lowest empty levels of the same cell with nothing added. They can be tail states, and they and the film's own traps can lie on the miscoordinated atoms that a fast quench leaves. U is the level at which a charge gains an electron less that at which it loses one. It is given only at sites where every carrier is on or beside the defect, and the spin on the Al changes in both steps with no bond between anions made or broken, so its mean needn't be the difference of the mean levels. A carrier counts as spread if under about half of it lies in a sphere of 15 atoms' volume. So small a cell can't hold a shallow, hydrogen-like state. A state with no unpaired electron is spin-restricted. Each method has its own state of each charge, which is the lowest that it found, except that one with a spread carrier has to be 0.7 eV lower to count, and one with a carrier trapped elsewhere 0.5 eV. Charges that weren't tried can be lower, as the film itself can trap further carriers. A bond is any contact within 0.45 Å of the covalent radii's sum that no third atom bridges at over 80°. Formation energies have the Fermi level at the method's own valence edge, and exchange atoms with fcc Al and tetragonal In. They leave out what the glass itself gained, where undoing the defect shows a gain. If the Al held all the change, its formal valence would be the charge plus 3. An atom's spin or share is that in its Voronoi cell.", "charges_tried": ["+1", "0", "−1"], "site": "2 of 6", "place_angstrom": [9.79, 3.22, 0.81], "bonds_of_the_In_that_was_there_in_r2scan": "O at 2.15, O at 2.16, O at 2.17, O at 2.21, O at 2.28 Å", "the_host_cells_atoms_by_number_of_bonds_in_r2scan": {"In": {"5": 19, "6": 22, "7": 1}, "O": {"3": 18, "4": 45}}, "structure_before_relaxing_made_from_the_r2scan_host": {"lattice_angstrom": [[11.011, 0.068, -0.165], [0.068, 11.144, -0.133], [-0.165, -0.133, 11.095]], "positions_angstrom": {"In1": [7.03, -0.02, 6.07], "In2": [4.35, 1.04, 2.38], "In3": [1.5, 3.74, 6.11], "In4": [4.07, 0.59, 5.66], "In5": [9.76, 1.9, 5.85], "In6": [2.06, 3.99, 1.46], "In7": [8.96, 6.76, 9.19], "In8": [4.43, 3.68, 4.16], "In9": [1.28, 1.37, 3.25], "In10": [10.32, 9.56, 10.02], "In11": [4.22, 0.92, 9.65], "In12": [7.34, 2.62, 3.41], "In13": [8.69, 1.76, 9.04], "In14": [-0.02, 4.13, 9.11], "In15": [7.25, 8.34, 1.1], "In16": [4.7, 8.83, 3.57], "In17": [3.18, 4.11, 9.5], "In18": [10.09, 4.4, 3.82], "In19": [7.63, 0.73, 0.72], "In20": [4.25, 5.98, 6.35], "In21": [1.49, 9.85, 4.96], "In22": [9.9, 9.94, 6.85], "In23": [6.92, 6.03, 3.45], "In24": [5.56, 6.45, 9.33], "In25": [1.92, 6.56, 4.07], "In26": [0.68, 6.75, 7.15], "In27": [6.13, 3.58, 0.26], "In28": [6.62, 7.95, 6.31], "In29": [1.81, 6.92, 10.54], "In30": [9.26, 10.92, 3.19], "In31": [5.74, 3.12, 7.5], "In32": [9.64, 7.81, 4.27], "In33": [10.13, 6.5, 1.19], "In34": [7.06, 9.64, 9.37], "In35": [8.12, 4.97, 6.66], "In36": [1.24, 9.05, 1.87], "In37": [1.43, 0.95, 7.62], "In38": [1.14, 0.89, 10.77], "In39": [4.53, 5.98, 1.22], "In40": [3.15, 8.77, 7.74], "In41": [4.33, 9.76, 0.11], "O42": [5.11, 10.19, 2.05], "O43": [9.52, 5.24, 10.54], "O44": [8.65, 11.01, 9.92], "O45": [2.85, 0.16, 3.95], "O46": [2.54, 7.28, 6.13], "O47": [4.61, 4.86, 8.09], "O48": [2.59, 8.57, 3.64], "O49": [8.52, 7.2, 2.42], "O50": [8.08, 10.14, 1.71], "O51": [0.18, 7.49, 3.02], "O52": [2.35, 1.99, 9.32], "O53": [7.79, 3.33, 7.94], "O54": [5.53, 1.05, 7.16], "O55": [5.88, -0.08, 10.57], "O56": [8.72, 9.61, 4.87], "O57": [3.71, 6.19, 10.29], "O58": [3.35, 0.65, 0.51], "O59": [6.16, 1.99, 1.69], "O60": [5.39, 7.1, 4.83], "O61": [9.91, 8.45, 8.28], "O62": [7.83, 2.53, 10.87], "O63": [9.98, 5.62, 7.68], "O64": [8.27, 4.38, 2.69], "O65": [6.4, 5.63, 0.02], "O66": [8.12, 6.62, 5.2], "O67": [0.27, 2.66, 4.56], "O68": [1.69, 4.87, 7.91], "O69": [3.0, 2.7, 2.93], "O70": [0.55, 10.55, 0.57], "O71": [0.06, 2.7, 7.42], "O72": [5.48, 9.96, 5.2], "O73": [7.41, 9.51, 7.35], "O74": [1.59, 7.82, 8.71], "O75": [5.72, 7.46, 2.23], "O76": [2.99, 4.85, 5.04], "O77": [5.36, 1.8, 4.26], "O78": [8.74, 3.63, 5.21], "O79": [0.32, 10.54, 3.27], "O80": [2.81, 2.13, 6.41], "O81": [2.68, 5.85, 2.25], "O82": [4.92, 7.66, 7.63], "O83": [0.08, 0.13, 6.09], "O84": [0.31, 5.56, 5.18], "O85": [8.73, 0.65, 7.25], "O86": [5.87, 4.4, 5.75], "O87": [5.76, 8.32, 10.48], "O88": [10.94, 4.69, 1.92], "O89": [8.12, 1.07, 4.62], "O90": [10.43, 2.46, 10.0], "O91": [9.04, 1.66, 2.17], "O92": [0.21, 7.83, 0.25], "O93": [3.97, 3.93, 0.47], "O94": [3.68, 10.12, 9.2], "O95": [0.08, 8.41, 5.86], "O96": [0.82, 2.22, 1.38], "O97": [8.41, 8.28, 10.51], "O98": [1.36, 4.76, 10.62], "O99": [7.26, 6.47, 7.96], "O100": [0.39, 10.95, 8.88], "O101": [2.91, 8.42, 0.78], "O102": [5.14, 2.74, 9.5], "O103": [5.55, 4.65, 2.72], "O104": [2.72, 10.44, 6.56], "Al105": [9.79, 3.22, 0.81]}}, "gap_in_hse06_ev": 2.09, "gap_in_r2scan_ev": 1.08, "levels": [{"charges": "+1/0", "above_valence_edge_in_hse06_ev": 0.57, "below_conduction_edge_in_hse06_ev": 1.52, "above_valence_edge_in_r2scan_ev": -0.12, "notes_on_hse06": ["Here the spin changes on the atoms beside the Al, and hardly on the Al itself."]}, {"charges": "0/−1", "above_valence_edge_in_hse06_ev": null, "below_conduction_edge_in_hse06_ev": null, "notes_on_hse06": ["Here there is no value, as a carrier is spread over the cell at charge −1."]}], "vertical_levels": [{"from_charge": "+1", "to_charge": "0", "above_valence_edge_in_hse06_ev": 2.3, "below_conduction_edge_in_hse06_ev": -0.21, "notes_on_hse06": ["Here it lies within the conduction band."]}], "states_in_hse06": [{"charge": "+1", "unpaired_electrons": 1, "carriers": "on or beside the defect", "lowest_of_the_charges_tried_at_fermi_levels": "below 0.57 eV", "formation_energy_in_r2scan_ev": -2.7, "correction_included_in_hse06_ev": -0.06, "bonds_of_the_added_Al": "O at 1.82, O at 1.85, O at 1.86, O at 1.90, O at 1.91 Å", "atoms_with_most_spin": [{"atom": "O62", "spin": 0.8, "from_the_added_atom_angstrom": 1.9, "bonds": "Al at 1.91, In at 2.29, In at 2.33 Å"}, {"atom": "O91", "spin": 0.16, "from_the_added_atom_angstrom": 1.8, "bonds": "Al at 1.85, In at 2.25, In at 2.32 Å"}], "other_minima": [{"uncorrected_energy_over_this_in_hse06_ev": -0.18, "unpaired_electrons": 1, "carriers": "some trapped elsewhere in the film"}, {"uncorrected_energy_over_this_in_hse06_ev": 0.15, "unpaired_electrons": 1}], "unpaired_electrons_tried_in_either_method": [1], "starts": {"HSE06": 4, "r²SCAN": 13}, "largest_force_ev_per_angstrom": 0.031, "relaxed_positions_of_atoms_that_moved_over_0.15_angstrom": {"In7": [8.97, 6.97, 9.03], "In13": [9.23, 1.66, 8.84], "In14": [-0.15, 4.28, 9.2], "In22": [9.81, 9.86, 6.65], "In27": [6.12, 3.7, 0.41], "In31": [5.94, 3.12, 7.66], "In38": [1.28, 0.89, 10.83], "O43": [9.52, 5.49, 10.32], "O44": [8.64, 11.19, 9.89], "O51": [0.17, 7.34, 2.97], "O53": [8.0, 3.3, 8.03], "O61": [9.96, 8.65, 8.27], "O62": [8.13, 2.88, 11.36], "O63": [10.0, 5.74, 7.58], "O64": [8.12, 4.47, 2.93], "O71": [-0.08, 2.63, 7.57], "O80": [2.67, 2.08, 6.39], "O85": [8.73, 0.58, 7.12], "O88": [10.69, 4.45, 1.74], "O90": [10.41, 2.65, 10.24], "O91": [9.22, 1.72, 2.01], "O97": [8.39, 8.45, 10.42], "O100": [0.24, 11.28, 9.01], "O102": [5.49, 2.64, 9.66], "Al105": [10.1, 2.91, 0.9]}}, {"charge": "0", "unpaired_electrons": 0, "lowest_of_the_charges_tried_at_fermi_levels": "above 0.57 eV", "formation_energy_in_r2scan_ev": -2.82, "bonds_of_the_added_Al": "O at 1.87, O at 1.88, O at 1.88, O at 1.95, O at 1.96 Å", "unpaired_electrons_tried_in_either_method": [0], "starts": {"HSE06": 1, "r²SCAN": 7}, "largest_force_ev_per_angstrom": 0.016, "relaxed_positions_of_atoms_that_moved_over_0.15_angstrom": {"In7": [8.97, 6.92, 9.04], "In18": [10.05, 4.29, 3.71], "In22": [9.82, 9.91, 6.72], "In27": [6.28, 3.6, 0.25], "In33": [10.09, 6.37, 1.08], "O43": [9.56, 5.43, 10.29], "O51": [0.15, 7.35, 2.96], "O61": [9.95, 8.6, 8.26], "O62": [8.1, 2.62, 11.05], "O64": [8.09, 4.43, 2.91], "O84": [0.3, 5.43, 5.07], "O88": [10.59, 4.4, 1.68], "O90": [10.47, 2.52, 10.16], "O91": [9.25, 1.69, 2.11], "O100": [0.51, 11.01, 8.99], "O102": [5.42, 2.63, 9.53], "Al105": [10.01, 2.83, 0.83]}}, {"charge": "−1", "unpaired_electrons": 1, "carriers": "some spread over the cell", "bonds_of_the_added_Al": "O at 1.87, O at 1.88, O at 1.88, O at 1.95, O at 1.96 Å", "atoms_with_most_spin": [{"atom": "In32", "spin": 0.02, "from_the_added_atom_angstrom": 6.0, "bonds": "O at 2.11, O at 2.13, O at 2.13, O at 2.15, O at 2.24 Å"}], "unpaired_electrons_tried_in_either_method": [1], "starts": {"HSE06": 2, "r²SCAN": 11}, "largest_force_ev_per_angstrom": 0.007, "relaxed_positions_of_atoms_that_moved_over_0.15_angstrom": {"In7": [8.97, 6.92, 9.05], "In18": [10.05, 4.3, 3.71], "In22": [9.81, 9.91, 6.72], "In27": [6.28, 3.61, 0.26], "In33": [10.08, 6.37, 1.08], "O43": [9.55, 5.42, 10.29], "O51": [0.15, 7.34, 2.96], "O61": [9.95, 8.59, 8.26], "O62": [8.1, 2.62, 11.05], "O64": [8.1, 4.43, 2.91], "O84": [0.31, 5.44, 5.08], "O88": [10.6, 4.39, 1.67], "O90": [10.47, 2.51, 10.17], "O91": [9.25, 1.69, 2.11], "O100": [0.52, 11.01, 8.99], "O102": [5.42, 2.64, 9.54], "Al105": [10.01, 2.82, 0.83]}}]}